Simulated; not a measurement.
{"material": "amorphous Ge₂₇Te₇₃", "family": "selector and phase-change alloys", "design": {"base": "Te", "second": "Ge", "second_percent": 27, "third": null, "third_percent": 0, "fourth": null, "fourth_percent": 0}, "nominal_atomic_percent": {"Ge": 27.0, "Te": 73.0}, "method": "One cell of this glass, which learned potentials quenched from the melt and DFT then relaxed. One cell's values scatter about the glass's. The melts were cooled under a load, which was chosen to bring six trial glasses near their measured densities. So fast a quench leaves more disorder than a real glass has, and the composition may really crystallise or unmix. VASP then calculated the cells in r²SCAN+rVV10 at one k-point, without spin. A cell counts as relaxed if no force is over 0.15 eV/Å. A learned potential proposes how the ions follow a strain or a field, and directions in which it slides are pinned. That can leave one cell's modulus a fifth too high. The moduli are Voigt's averages, an upper bound. Neighbours are counted within 0.4 Å of the sum of their covalent radii but not across four-membered rings, and their means are over the atoms. The mean bond length averages each kind of bond's median. The formation energy is from the elements' crystals and molecules, whose runs had their own cutoff and k-meshes, with no correction. The electrons' responses are plain r²SCAN's. The spectrum is of independent electrons on a finer mesh, with the empty bands raised by HSE06's shift. Tauc's line is fitted where α is 100,000 to 400,000 per cm. The index is at 1550 nm, from that spectrum alone. The index leaves out the defects' absorption, below the Tauc gap or under 0.25 eV in r²SCAN. A nearly gapless cell's index can be a fifth from the others'.", "check_against_measurements": {"summary": "Against measurements on chalcogenide films and glasses, this method's mean error, and its root-mean-square error in a change, were: density 3% low and 4% (32 cases, and 1 with no value); Young's modulus 14% low and 20% (32 cases); index 7% high and 11% (18 cases); dielectric constant κ 4% high and 24% (8 cases, and 2 with no value); Tauc gap 22% low and 29% (27 cases). Over amorphous materials of all sorts, they were 1% high and 2% for 50 bond lengths, and 1% high and 13% for 53 coordination numbers. Between like materials the Tauc gap did no better than predicting no change. There were too few cases to judge dielectric constant κ. No formation energy or thermal conductivity was compared.", "properties": {"density": {"bar": "met", "least_change_taken_as_resolved": "10%"}, "Young's modulus": {"bar": "missed, with an error in a change of 20%, against a bar of 13% and 44% for predicting no change", "least_change_taken_as_resolved": "22%"}, "refractive index": {"bar": "missed, with an error in a change of 11%, against a bar of 3.5% and 22% for predicting no change", "least_change_taken_as_resolved": "13%"}, "mean bond length": {"bar": "missed, with an error in a change of 2.7% among films, against a bar of 2% and 22% for predicting no change", "least_change_taken_as_resolved": "4%"}, "mean coordination number": {"bar": "missed, with an error in a change of 13% (15% among films), against a bar of 10% and 69% for predicting no change", "least_change_taken_as_resolved": "17%"}}, "failed": {"Tauc gap, between like materials": "an error in a change of 29%, against a bar of 9% and 24% for predicting no change"}}, "atoms_in_the_cell": {"Ge": 27, "Te": 73}, "density_g_per_cm3": 5.337, "youngs_modulus_gpa": 18.609, "mean_coordination": 2.62, "mean_bond_length_angstrom": 2.684, "formation_energy_ev_per_atom": 0.075, "refractive_index": 4.128, "tauc_gap_ev": 0.658, "bulk_modulus_gpa": 14.314, "shear_modulus_gpa": 7.25, "hse06_gap_between_levels_at_gamma_ev": 0.364, "failures": ["It gave no response to a field. Its gap in r²SCAN is under 0.25 eV, which is too narrow for a finite field."], "structure_from_the_learned_potential": {"cubic_cell_side_angstrom": 15.07, "positions_angstrom": {"Ge": [[14.931, 5.254, 14.699], [2.117, 12.101, 13.769], [4.813, 4.862, 4.971], [11.655, 5.458, 12.635], [13.825, 14.746, 13.234], [13.825, 13.08, 3.797], [0.589, 3.646, 5.003], [10.16, 5.055, 3.634], [7.532, 9.965, 11.657], [13.743, 14.704, 9.163], [13.939, 4.997, 8.406], [7.995, 7.719, 3.962], [4.22, 10.356, 5.868], [7.666, 6.485, 9.817], [8.207, 11.231, 2.814], [0.82, 0.118, 11.97], [3.472, 1.746, 6.039], [13.935, 1.271, 1.015], [1.529, 3.931, 11.776], [6.527, 1.118, 8.166], [6.398, 11.486, 6.303], [9.319, 11.695, 14.54], [14.121, 11.166, 7.232], [3.765, 10.844, 1.992], [14.404, 14.914, 5.614], [14.27, 7.262, 11.62], [4.411, 1.512, 12.517]], "Te": [[8.727, 10.862, 5.321], [3.478, 5.504, 2.629], [3.039, 3.008, 1.478], [5.695, 4.821, 13.353], [7.628, 6.006, 0.187], [1.609, 0.739, 4.45], [2.246, 9.512, 13.542], [7.595, 0.492, 10.5], [11.202, 6.495, 0.265], [11.029, 10.773, 12.876], [0.476, 13.355, 7.74], [0.025, 9.877, 11.338], [3.165, 12.252, 4.328], [7.058, 12.473, 8.6], [0.891, 5.958, 9.83], [5.427, 2.25, 4.432], [5.205, 14.361, 11.394], [12.633, 13.561, 11.212], [11.714, 4.756, 9.747], [1.241, 9.911, 1.44], [10.621, 7.565, 4.144], [12.679, 1.456, 3.401], [5.109, 6.54, 9.222], [14.104, 5.974, 4.503], [14.618, 12.602, 14.64], [10.868, 1.32, 12.018], [8.583, 14.208, 14.589], [11.654, 14.796, 7.585], [2.142, 1.411, 13.787], [13.53, 3.65, 13.264], [7.534, 5.177, 2.889], [2.158, 13.028, 11.329], [9.616, 3.66, 12.982], [8.349, 7.517, 12.102], [14.15, 10.472, 3.264], [0.532, 14.208, 1.677], [12.173, 7.63, 9.854], [4.214, 3.57, 10.909], [11.55, 13.98, 2.707], [5.705, 13.678, 4.93], [10.576, 11.107, 1.709], [1.653, 7.235, 4.493], [6.727, 3.621, 7.587], [12.139, 11.702, 5.732], [11.245, 0.143, 14.593], [9.236, 1.52, 4.585], [13.801, 7.424, 0.535], [13.216, 7.062, 6.989], [9.395, 11.471, 10.661], [3.852, 13.076, 0.293], [7.194, 13.64, 2.374], [2.783, 9.819, 7.935], [10.399, 1.908, 8.769], [14.038, 2.831, 6.969], [10.15, 3.765, 5.911], [11.515, 4.039, 1.619], [4.186, 8.033, 11.46], [0.832, 9.789, 5.788], [6.692, 7.533, 6.316], [6.102, 2.275, 14.369], [12.99, 10.558, 9.47], [7.255, 9.031, 1.751], [9.048, 7.576, 7.915], [2.712, 4.186, 6.714], [4.441, 8.403, 4.197], [6.9, 10.818, 14.061], [4.065, 0.21, 8.057], [5.34, 10.336, 10.282], [8.067, 3.91, 10.147], [8.179, 14.807, 6.538], [0.314, 3.584, 1.745], [0.301, 1.579, 9.854], [2.115, 5.842, 13.664]]}}, "structure_relaxed_by_dft": {"cubic_cell_side_angstrom": 15.195, "positions_angstrom": {"Ge": [[14.867, 5.218, 14.633], [2.208, 12.307, 14.173], [4.95, 4.474, 5.223], [11.693, 5.766, 12.385], [14.125, 14.383, 13.345], [13.418, 12.847, 4.937], [0.392, 3.311, 4.776], [10.068, 5.257, 3.663], [7.751, 10.104, 11.619], [13.946, 14.93, 9.34], [14.071, 5.026, 8.238], [7.879, 7.861, 4.129], [4.572, 10.296, 5.897], [7.845, 6.653, 9.885], [8.646, 11.344, 2.767], [0.93, 0.068, 12.233], [3.308, 1.428, 5.71], [13.324, 0.813, 15.11], [1.729, 3.864, 11.791], [6.474, 1.354, 7.927], [6.754, 11.533, 6.195], [9.619, 11.463, 14.528], [14.777, 11.347, 7.96], [3.546, 11.226, 2.014], [14.541, 15.067, 5.707], [14.838, 7.125, 11.46], [4.507, 1.488, 12.596]], "Te": [[9.212, 11.198, 5.309], [2.358, 6.605, 1.821], [2.576, 3.869, 2.046], [5.749, 4.792, 13.807], [7.656, 5.951, 0.315], [1.553, 0.232, 4.181], [3.168, 9.95, 14.575], [7.521, 0.723, 10.272], [11.142, 6.673, 0.152], [11.211, 10.58, 12.7], [0.711, 13.707, 8.058], [1.33, 9.271, 11.172], [3.275, 12.323, 4.781], [7.145, 12.524, 8.559], [1.058, 5.696, 9.612], [5.121, 2.078, 3.966], [5.293, 14.549, 11.259], [12.61, 13.823, 11.29], [11.82, 5.378, 9.591], [0.975, 10.206, 1.819], [10.487, 7.773, 4.22], [12.958, 0.927, 3.439], [5.206, 6.64, 9.527], [14.283, 5.703, 4.244], [14.77, 12.115, 14.575], [10.92, 1.403, 11.923], [8.645, 13.914, 14.498], [11.739, 15.031, 7.919], [2.261, 1.483, 13.983], [13.427, 3.826, 13.033], [7.355, 5.384, 3.097], [2.377, 13.132, 11.679], [9.621, 3.89, 12.702], [8.589, 7.673, 12.114], [14.035, 10.523, 3.714], [14.263, 14.247, 1.639], [12.768, 8.11, 9.682], [4.358, 3.633, 11.098], [11.202, 14.09, 4.161], [5.828, 13.669, 4.777], [10.912, 10.968, 1.509], [1.699, 7.083, 4.48], [6.619, 3.903, 7.356], [12.391, 11.56, 7.022], [10.612, 0.699, 14.911], [8.842, 1.818, 4.354], [13.809, 7.426, 0.399], [13.427, 6.975, 6.605], [9.645, 11.556, 10.577], [3.247, 13.697, 0.892], [7.286, 13.569, 2.162], [3.213, 9.672, 8.062], [10.743, 2.169, 9.016], [14.149, 2.727, 7.036], [10.761, 3.504, 5.492], [11.28, 4.328, 1.564], [4.548, 8.119, 11.772], [0.973, 9.842, 6.34], [6.734, 7.755, 6.505], [6.419, 2.119, 14.26], [14.295, 10.745, 10.461], [6.719, 9.601, 2.507], [9.177, 7.717, 7.929], [2.511, 3.82, 6.499], [4.414, 8.278, 4.249], [7.13, 10.749, 14.089], [4.122, 0.198, 7.866], [5.544, 10.501, 10.282], [8.129, 4.077, 10.301], [8.29, 0.09, 6.417], [15.171, 3.258, 1.191], [0.274, 1.665, 10.233], [1.881, 6.006, 13.473]]}}, "run_times": ["melt and quench on a learned NEP in LAMMPS, and an anneal on PET-MAD-S 1.6, 6 runs (100 atoms): 964 to 1,213 s each on 4 vCPUs (AMD EPYC).", "r²SCAN+rVV10 relaxation in VASP, 6 runs (100 atoms): 458 to 2,765 s each on 16 vCPUs (AMD EPYC, Intel Xeon).", "r²SCAN response to a field in VASP, 2 runs (100 atoms): 1,487 to 1,848 s each on 16 vCPUs (Intel Xeon).", "r²SCAN+rVV10 force constants in VASP, 2 runs (100 atoms): 672 to 897 s each on 16 vCPUs (AMD EPYC).", "r²SCAN+rVV10 elastic constants in VASP, 5 runs (100 atoms): 918 to 1,917 s each on 16 vCPUs (AMD EPYC, Intel Xeon).", "HSE06 levels in VASP, 4 runs (100 atoms): 189 to 236 s each on 16 vCPUs (AMD EPYC, Intel Xeon).", "r²SCAN optical spectrum in VASP, 4 runs (100 atoms): 505 to 1,231 s each on 16 vCPUs (AMD EPYC, Intel Xeon).", "r²SCAN response to a field in VASP, with no result, 2 runs: 80 to 84 s each on 16 vCPUs (AMD EPYC, Intel Xeon).", "r²SCAN+rVV10 elastic constants in VASP, with no result: 212 s on 16 vCPUs (Intel Xeon)."]}